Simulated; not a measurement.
{"material": "Tl(0001) on ZrSi(111) (FeB structure)", "family": "metal films on silicides and a germanide", "design": {"metal": "Tl(0001)", "substrate": "ZrSi(111)"}, "interface": "Tl(0001) on ZrSi(111) (FeB structure)", "metal_structure": "hcp", "model": "A clean film on a clean face, at 0 K. It is strained to a common cell with at least six of its atoms to a layer, and never to a smaller one or a multiple of that, even where the two lattices match, so it usually meets the face at many different sites. The work of adhesion is the work to part them, or twice the metal's surface energy if that is less. The contact angle follows from it by the Young–Dupré equation.", "method": "r²SCAN+rVV10 with PAW at 450 eV, in the DFT code. The learned potential PET-MAD searched for the face's reconstruction and the film's placing, and DFT relaxed the lowest that it found, with the ceramic's lower half held and the film's outer layers rigid. There is no dipole correction. Each material's crystal and surface energy, and an insulator's band edges, were calculated once beforehand, and aren't among this design's timed runs.", "check_against_measurements": {"summary": "No measurement of wetting was found for these crystals, so the values are unchecked. On insulating oxides and halides, the same method's changes were 0.73 J/m² off, against 0.84 for predicting none.", "properties": {}}, "known_limit": "The work to part is the strained film's, while the metal's surface energy is the unstrained one. The contact angle, the cap on the work of adhesion and any interface energy therefore mix the two, and may be biased where the strain changes the film's area by over 5%, as it does in this cell. The size of that bias wasn't calculated.", "work_of_adhesion_J_per_m2": 0.94, "work_to_part_J_per_m2": 1.37, "work_to_part_before_sides_relax_J_per_m2": 1.53, "work_to_part_by_PET_MAD_J_per_m2": 1.1, "given_back_as_sides_relax_J_per_m2": {"film": 0.13, "ceramic": 0.03}, "contact_angle_degrees": 0, "metal_surface_energy_J_per_m2": 0.47, "ceramic_surface_energy_mean_of_both_faces_J_per_m2": 2.1, "first_layer_above_highest_ceramic_atom_angstrom": 1.88, "first_layer_to_nearest_ceramic_atom": {"Tl–Si": {"least_angstrom": 2.81, "mean_angstrom": 3.05, "film_atoms": 10, "film_atoms_near_the_least": 6, "near_means_within_angstrom": 0.35}, "Tl–Zr": {"least_angstrom": 3.06, "mean_angstrom": 3.4, "film_atoms": 10, "film_atoms_near_the_least": 6, "near_means_within_angstrom": 0.35}}, "in_the_top_angstrom_of_a_cell_of_the_bare_face": "2 Si and 1 Zr", "area_angstrom2": 99.6, "film_principal_strains": [0.0151, -0.0691], "angle_as_laid_between_film_shortest_in_plane_bond_and_face_shortest_repeat_degrees": 0.0, "k_mesh": [4, 2, 1], "crystals": ["ZrSi is indexed in Pnma, with a = 6.993 Å, b = 3.785 Å, c = 5.306 Å, as DFT relaxed it. It started from the Materials Project's entry mp-893, which PET-MAD relaxed first."], "structure_relaxed_by_PET_MAD": {"cell_angstrom": [[-1.802, 6.264, 0.0], [-14.103, -6.264, 0.0], [0.0, 0.0, 29.618]], "elements": ["Si", "Si", "Zr", "Zr", "Si", "Si", "Zr", "Zr", "Zr", "Zr", "Si", "Si", "Zr", "Zr", "Si", "Si", "Si", "Si", "Zr", "Zr", "Si", "Si", "Zr", "Zr", "Zr", "Zr", "Si", "Si", "Zr", "Zr", "Si", "Si", "Si", "Si", "Zr", "Zr", "Si", "Si", "Zr", "Zr", "Zr", "Zr", "Si", "Si", "Zr", "Zr", "Si", "Si", "Tl", "Tl", "Tl", "Tl", "Tl", "Tl", "Tl", "Tl", "Tl", "Tl", "Tl", "Tl", "Tl", "Tl", "Tl", "Tl", "Tl", "Tl", "Tl", "Tl", "Tl", "Tl", "Tl", "Tl", "Tl", "Tl", "Tl", "Tl", "Tl", "Tl", "Tl", "Tl", "Tl", "Tl", "Tl", "Tl", "Tl", "Tl", "Tl", "Tl"], "positions_angstrom": [[-1.651, -0.516, 5.5], [-9.603, -0.516, 5.5], [-4.224, -0.009, 6.171], [-12.176, -0.009, 6.171], [-6.418, 1.533, 6.109], [-12.569, -4.731, 6.109], [-4.264, 3.359, 6.548], [-10.414, -2.905, 6.548], [-1.158, 1.9, 6.793], [-9.111, 1.9, 6.793], [-6.942, 3.77, 6.846], [-13.093, -2.494, 6.846], [-7.369, -0.874, 7.169], [-15.321, -0.874, 7.169], [-2.014, -0.578, 7.834], [-9.966, -0.578, 7.834], [-3.398, 1.418, 8.235], [-11.35, 1.418, 8.235], [-6.048, 1.721, 8.864], [-12.198, -4.543, 8.864], [-8.291, 3.289, 8.987], [-14.442, -2.975, 8.987], [-4.234, -1.149, 9.283], [-12.186, -1.149, 9.283], [-2.94, 3.748, 9.59], [-9.098, -2.517, 9.59], [-6.871, -0.728, 9.871], [-14.815, -0.727, 9.874], [-1.135, 0.85, 9.993], [-9.094, 0.853, 9.99], [-3.783, 1.176, 10.615], [-11.735, 1.17, 10.62], [-5.172, 3.159, 11.004], [-11.328, -3.115, 11.007], [-7.787, 3.488, 11.703], [-13.942, -2.814, 11.661], [-2.036, 5.073, 11.959], [-8.208, -1.18, 11.948], [-6.019, 0.659, 12.074], [-13.951, 0.631, 12.102], [-2.898, -0.773, 12.326], [-10.871, -0.784, 12.364], [-0.712, 1.048, 12.748], [-8.68, 1.083, 12.705], [-2.926, 2.59, 12.71], [-9.114, -3.668, 12.727], [-5.543, 3.047, 13.348], [-11.756, -3.209, 13.342], [-17.443, -1.852, 15.351], [-11.847, 0.7, 15.043], [-15.114, 1.397, 15.378], [-16.617, -5.174, 15.426], [-5.74, 1.998, 15.948], [-9.004, 3.016, 15.17], [-10.58, -2.349, 15.789], [-14.113, -1.693, 14.653], [-5.048, -0.973, 14.575], [-8.262, -0.152, 15.307], [-14.967, -3.023, 17.914], [-9.088, -1.288, 18.599], [-12.565, -0.551, 18.05], [-15.934, 0.061, 18.475], [-3.395, 0.738, 18.53], [-6.888, 1.324, 18.753], [-10.121, 1.832, 18.106], [-11.698, -3.724, 18.597], [-4.253, 3.875, 18.511], [-5.712, -1.678, 17.779], [-16.666, -1.886, 21.36], [-10.844, -0.006, 21.36], [-14.205, 0.62, 21.36], [-15.765, -5.018, 21.36], [-5.023, 1.873, 21.36], [-8.384, 2.499, 21.36], [-9.944, -3.138, 21.36], [-13.305, -2.512, 21.36], [-4.122, -1.259, 21.36], [-7.483, -0.633, 21.36], [-15.245, -3.138, 24.118], [-9.424, -1.259, 24.118], [-12.785, -0.633, 24.118], [-16.146, -0.006, 24.118], [-3.603, 0.62, 24.118], [-6.964, 1.246, 24.118], [-10.325, 1.873, 24.118], [-11.884, -3.765, 24.118], [-4.504, 3.752, 24.118], [-6.063, -1.886, 24.118]]}, "structure_relaxed_by_DFT": {"cell_angstrom": [[-1.802, 6.264, 0.0], [-14.103, -6.264, 0.0], [0.0, 0.0, 29.618]], "elements": ["Si", "Si", "Zr", "Zr", "Si", "Si", "Zr", "Zr", "Zr", "Zr", "Si", "Si", "Zr", "Zr", "Si", "Si", "Si", "Si", "Zr", "Zr", "Si", "Si", "Zr", "Zr", "Zr", "Zr", "Si", "Si", "Zr", "Zr", "Si", "Si", "Si", "Si", "Zr", "Zr", "Si", "Si", "Zr", "Zr", "Zr", "Zr", "Si", "Si", "Zr", "Zr", "Si", "Si", "Tl", "Tl", "Tl", "Tl", "Tl", "Tl", "Tl", "Tl", "Tl", "Tl", "Tl", "Tl", "Tl", "Tl", "Tl", "Tl", "Tl", "Tl", "Tl", "Tl", "Tl", "Tl", "Tl", "Tl", "Tl", "Tl", "Tl", "Tl", "Tl", "Tl", "Tl", "Tl", "Tl", "Tl", "Tl", "Tl", "Tl", "Tl", "Tl", "Tl"], "positions_angstrom": [[-1.651, -0.516, 5.5], [-9.603, -0.516, 5.5], [-4.224, -0.009, 6.171], [-12.176, -0.009, 6.171], [-6.418, 1.533, 6.109], [-12.569, -4.731, 6.109], [-4.264, 3.359, 6.548], [-10.414, -2.905, 6.548], [-1.158, 1.9, 6.793], [-9.111, 1.9, 6.793], [-6.942, 3.77, 6.846], [-13.093, -2.494, 6.846], [-7.369, -0.874, 7.169], [-15.321, -0.874, 7.169], [-2.014, -0.578, 7.834], [-9.966, -0.578, 7.834], [-3.398, 1.418, 8.235], [-11.35, 1.418, 8.235], [-6.048, 1.721, 8.864], [-12.198, -4.543, 8.864], [-8.291, 3.289, 8.987], [-14.442, -2.975, 8.987], [-4.234, -1.149, 9.283], [-12.186, -1.149, 9.283], [-2.949, 3.742, 9.577], [-9.101, -2.52, 9.581], [-6.868, -0.725, 9.872], [-14.818, -0.717, 9.868], [-1.146, 0.849, 9.976], [-9.099, 0.853, 9.976], [-3.792, 1.166, 10.63], [-11.743, 1.174, 10.626], [-5.189, 3.169, 11.014], [-11.339, -3.112, 11.03], [-7.812, 3.486, 11.702], [-13.965, -2.798, 11.668], [-2.067, 5.065, 11.945], [-8.238, -1.196, 11.948], [-6.04, 0.658, 12.077], [-13.958, 0.627, 12.097], [-2.927, -0.777, 12.362], [-10.905, -0.776, 12.377], [-0.709, 1.036, 12.737], [-8.693, 1.05, 12.713], [-2.929, 2.585, 12.719], [-9.125, -3.684, 12.751], [-5.552, 3.017, 13.352], [-11.781, -3.229, 13.365], [-17.408, -1.924, 15.349], [-11.862, 0.656, 15.03], [-15.157, 1.462, 15.387], [-16.623, -5.276, 15.387], [-5.666, 1.964, 15.951], [-8.949, 2.935, 15.234], [-10.467, -2.366, 15.724], [-14.075, -1.595, 14.584], [-5.097, -0.987, 14.506], [-8.17, -0.184, 15.268], [-15.082, -3.017, 17.787], [-9.065, -1.381, 18.445], [-12.664, -0.658, 17.944], [-16.037, 0.068, 18.348], [-3.465, 0.685, 18.449], [-7.048, 1.346, 18.606], [-10.26, 1.712, 18.094], [-11.781, -3.757, 18.424], [-4.331, 3.829, 18.4], [-5.777, -1.673, 17.793], [-16.701, -1.858, 21.149], [-10.88, 0.021, 21.149], [-14.241, 0.647, 21.149], [-15.8, -4.99, 21.149], [-5.059, 1.9, 21.149], [-8.42, 2.526, 21.149], [-9.979, -3.111, 21.149], [-13.34, -2.485, 21.149], [-4.158, -1.232, 21.149], [-7.519, -0.606, 21.149], [-15.28, -3.111, 23.907], [-9.459, -1.232, 23.907], [-12.82, -0.606, 23.907], [-16.181, 0.021, 23.907], [-3.638, 0.647, 23.907], [-6.999, 1.274, 23.907], [-10.36, 1.9, 23.907], [-11.919, -3.738, 23.907], [-4.539, 3.779, 23.907], [-6.098, -1.858, 23.907]]}, "work_of_adhesion_is_capped": "The calculated work to part is larger than the metal's own work of cohesion, so the work of adhesion is the latter. The work to part is the interface's, and a margin of under about 0.1 J/m² doesn't settle which would break first.", "notes_on_the_results": {"warnings": ["In every placing that PET-MAD tried, some atom left its layer, so this interface is not abrupt."]}, "run_times": ["search of a film's placings with PET-MAD (88 atoms): 42 s on 16 vCPUs (Intel Xeon).", "r²SCAN+rVV10 relaxation of a slab, 5 runs (40 to 88 atoms): 48 to 240 s each on 16 vCPUs (AMD EPYC, Intel Xeon)."]}